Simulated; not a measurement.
{"formula": "Li2IrGa", "space_group": "F-43m", "property": "Seebeck coefficient against doping and temperature", "of": {"carriers": "electrons"}, "method": {"name": "Boltzmann equation at a constant relaxation time, on r²SCAN's bands with spin–orbit coupling", "program": "The DFT code and BoltzTraP2 26.3.1", "known_error": "In our tests on six undoped semimetals at 300 K, it had the wrong sign in four, and missed the measured coefficients by 9 to 177 μV/K. In later tests with the DFT code on ScAs and WSi₂, whose bands overlap by over 1 eV, it had the right signs, and missed their small coefficients by up to 7 μV/K. Our only test on a doped crystal whose bands overlap by over 0.1 eV in r²SCAN was Cu₃SbSe₄, which is really a semiconductor, and there it missed measured coefficients by up to 340 μV/K."}, "notes": ["Each mass is that of one parabolic band with as many electrons and the same conductivity or Seebeck coefficient. Those are of the electrons alone, and count the undoped crystal's own among them.", "While one sign of carrier conducts, the coefficient depends on how the relaxation time changes with energy, and not on its length. The second set of values has scattering in proportion to the density of states, which in doped crystals missed measurements by more, nearly always falling short, and sometimes had the wrong sign. Among undoped semimetals it had the measured sign in CoSi, NbP, NbAs, TaAs and ScAs, but on r²SCAN's bands not in Fe₂VAl.", "Doping only moves the Fermi level in the static crystal's bands, which is crude at 10²¹ per cm³. Phonon drag and polarons are left out, and whether the crystal can be so doped or so heated isn't calculated."], "caution": "Some of these results are doubtful; see the notes after them.", "values": {"net_doping_per_cm3": [1e+18, 1e+19, 1e+20, 1e+21], "seebeck_coefficient_microvolt_per_K": {"300 K": [-5, -5, -4, -4], "600 K": [-9, -9, -9, -8], "900 K": [-13, -13, -13, -12]}, "seebeck_coefficient_with_scattering_by_density_of_states_microvolt_per_K": {"300 K": [-6, -6, -6, -7], "600 K": [-12, -12, -12, -11], "900 K": [-17, -17, -17, -16]}, "conductivity_over_relaxation_time_1e18_per_ohm_m_s": {"300 K": [810, 810, 810, 830], "600 K": [810, 810, 810, 830], "900 K": [800, 800, 810, 820]}, "undoped_seebeck_coefficient_microvolt_per_K": {"300 K": -5, "600 K": -9, "900 K": -13}, "undoped_seebeck_coefficient_with_scattering_by_density_of_states_microvolt_per_K": {"300 K": -6, "600 K": -12, "900 K": -17}, "undoped_conductivity_over_relaxation_time_1e18_per_ohm_m_s": {"300 K": 810, "600 K": 810, "900 K": 800}, "undoped_carriers_of_each_sign_per_cm3": {"300 K": 8.7e+21, "600 K": 8.7e+21, "900 K": 8.8e+21}, "fermi_level_above_the_conduction_band_bottom_eV": {"300 K": [0.76, 0.76, 0.77, 0.81], "600 K": [0.76, 0.76, 0.77, 0.81], "900 K": [0.76, 0.76, 0.77, 0.81]}, "conductivity_mass_in_electron_masses": {"300 K": [0.55, 0.55, 0.55, 0.57], "600 K": [0.55, 0.55, 0.56, 0.57], "900 K": [0.56, 0.56, 0.56, 0.58]}, "seebeck_mass_in_electron_masses": {"300 K": [1.2, 1.2, 1.2, 1.1], "600 K": [1.2, 1.2, 1.2, 1.1], "900 K": [1.2, 1.2, 1.2, 1.2]}, "highest_power_factor_over_relaxation_time_1e10_W_per_m_K2_s": {"300 K": 1.7, "600 K": 6.5, "900 K": 14}, "doping_at_that_power_factor_per_cm3": {"300 K": 1e+17, "600 K": 1e+17, "900 K": 1e+17}, "seebeck_coefficient_at_that_power_factor_microvolt_per_K": {"300 K": -5, "600 K": -9, "900 K": -13}, "overlap_of_these_bands_eV": 5.16}, "structure": {"cell": {"a": 5.939}, "sites": [["Li", "4a", 0, 0, 0], ["Li", "4c", 0.25, 0.25, 0.25], ["Ir", "4b", 0.5, 0.5, 0.5], ["Ga", "4d", 0.75, 0.75, 0.75]], "relaxed_in": "r²SCAN", "starting_structure": "a calculated one from the Materials Project"}, "ground_state": {"method": "r²SCAN", "program": "dft", "energy_above_hull_meV_per_atom": 0, "magnetic_order": "none"}, "notes_on_the_results": {"notes": ["The undoped crystal's own electrons and holes change the coefficient by 10 μV/K or more up to 10²¹ per cm³ at 300 K, up to 10²¹ at 600 K and up to 10²¹ at 900 K, and the second set's often at heavier doping and lower temperature too. Those values hang on the overlap, and on giving electrons and holes the same relaxation time. HSE06 gives these bands no gap.", "The bands have an overlap of 5.16 eV, against an overlap of 5.61 eV without spin–orbit coupling. A narrow gap or an overlap can change much with the method, and these results with it.", "Within 0.3 eV of their bottom, the conduction bands have minima at a point near k = (0.99, 0.02, 0.03) (3 valleys, in one spin–orbit branch) and at a point near k = (0.92, 0.55, 0) (6 valleys, in one spin–orbit branch, 0.01 eV higher). Here k is in the reciprocal axes of the conventional cell. Valleys with a barrier of under 15 meV between them count as one. Where the coupling parts the spins, a valley that is named for a point may lie beside it.", "BoltzTraP2 interpolated the bands from 688 k-points that symmetry leaves distinct, and misses further points in and around the overlap by about 2 meV.", "If the real crystal has a gap, even HSE06 may leave it too narrow or closed, since the structure was relaxed without one, which can move the bonds that set it.", "The undoped values hang on the overlap, and the coefficient above all on the assumption that electrons and holes have the same relaxation time.", "The highest power factor is sought among the dopings of 10¹⁷ to 10²¹ per cm³ that give the coefficient the carriers' own sign, and leave the Fermi level within 0.5 eV of the overlap. At 300, 600 and 900 K it is still rising at one of those limits. At 300, 600 and 900 K its coefficient is under 100 μV/K in size, so the carriers' own conduction of heat would leave a poor thermoelectric."]}, "run_times": {"this_property": ["r²SCAN+SOC single point with band energies (4 atoms, 1,024 k-points, bands at 35 k-points): 16 s on 4 vCPUs (Intel Xeon).", "r²SCAN+SOC single point with band energies, 3 runs (4 atoms, 1,024 k-points): from 7 s (bands at 247 k-points) to 12 s (bands at 246 k-points) on 16 vCPUs (AMD EPYC), summing to 30 s.", "BoltzTraP2, band interpolation and Boltzmann transport (4 atoms, 12 bands, 688 irreducible k-points): 54 s on 4 vCPUs (AMD EPYC).", "BoltzTraP2, band interpolation and search for valleys (4 atoms, 12 bands, 688 irreducible k-points): 52 s on 4 vCPUs (AMD EPYC).", "Together these used 16 vCPU-minutes."]}}